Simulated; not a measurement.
{"subject": "Segregation of Cl in place of Ni to the coincidence interface of Pnma NiSi(010) with Ta-terminated WC-type TaN(0001)", "series": ["Guests in place of Ni at the coincidence interface of Pnma NiSi(010) with Ta-terminated WC-type TaN(0001), in which the guest changes", "Cl in place of Ni at the interfaces of NiSi (MnP type), in which the other material or the faces that meet changes"], "method": "Plane-wave PAW r²SCAN, at a cutoff of 510 eV, with no spin–orbit coupling, zero-point energy or entropy. The periodic cell has 277 sites and one guest for every 1.42 nm² of the interface, 7.6 Å from its images. Its size is fixed, and its second interface, whose atoms are held, is 12.4 Å away across the NiSi. The learned potential PET-MAD proposed forms at the interface from 97 starts. r²SCAN relaxed 6 of those forms, mostly the likeliest to be lowest. The perfect crystal, in a cell of 96 sites, was searched likewise. Throughout, the perfect crystal included, the guest replaces one Ni atom. It may prefer another sort of site, which isn't compared here. A guest beside a vacancy wasn't tried, and a large one may lie lower there. Nor was it tried on the sites of the TaN or inside that, where it may lie lower. Relaxations ran to 0.015 eV/Å, looser than the program's default, on 3 k-points with a Gaussian smearing of 0.25 eV. Each energy is a single point on 19 k-points, at a smearing of 0.15 eV, with a search for lower electronic states, extrapolated to no smearing. In those the program solves a few k-points and interpolates to the rest, which isn't its default, and the search's trials take a coarser mesh. The other cells' meshes are about as dense. The other methods are such single points on r²SCAN's lowest structures, scaled to their own volume of NiSi: PBEsol (480 eV, lengths × 0.9978) and RPBE (480 eV, lengths × 1.0162). Neighbours are an element's atoms up to 1.25 times as far as its nearest. A segregation energy is a form's energy less that of the guest's lowest form in the perfect crystal, so a negative one means that the interface binds it. Whether the guest would dissolve or precipitate isn't tested.", "known_errors": "In our tests on 6 cases at interfaces, twice the area moved the lowest segregation energy by 0.04 eV on average (8% of the mean size, and at most 0.11 eV), and the change in the work of separation by 0.07 eV on average (8% of the mean size, and at most 0.18 eV). Harder searches on other potentials found a form over 0.05 eV lower, in the bulk or at the interface, in none of 20 random cases, and on the faces in 4 of 20. None of those tests had a compound wire or SiO2. ", "lab_check": "Too few measurements could be compared to pass or fail our segregation energies at interfaces. Against the only one, a loosely measured enthalpy at Al's interface with Al₂O₃, r²SCAN bound the guest too weakly, by 57% of the measured size.", "clean_interface": {"method": "r²SCAN", "surface_cells_of_wire_and_partner": [5, 19], "angle_between_their_shortest_lattice_vectors_deg": 7.4, "wire_strain_percent": 0, "partner_principal_strains_percent": [3.5, -3.0], "wire_thickness_A": 12.4, "partner_thickness_A": 10.9, "wire_atoms_in_a_full_layer": 20, "wire_atoms_added_at_the_interface": 4, "wires_outer_layers": [{"atoms": 24, "spacing_from_the_partners_first_layer_A": 2.2}], "pairs_across_the_interface": {"Ni-N": {"shortest_A": 3.49}, "Ni-Ta": {"shortest_A": 2.49, "within_3.53_A": {"pairs_per_nm2": 27.4, "mean_A": 2.88}}, "Si-N": {"shortest_A": 3.63}, "Si-Ta": {"shortest_A": 2.53, "within_3.37_A": {"pairs_per_nm2": 25.3, "mean_A": 2.79}}}, "work_of_separation_J_m2": 4.55, "parted_face": "The faces keep the interface's own arrangement or number of atoms, so they aren't both perfect.", "work_of_adhesion_against_a_perfect_face_J_m2": 4.51, "work_of_parting_one_layer_within_the_wire_J_m2": 3.08, "found_by": "learned potentials' searches over translations and the number of the wire's formula units, with the lowest forms relaxed in r²SCAN. The orientation and termination were chosen, and the interface was kept sharp.", "antisites": "The clean interface already has Si near a site of the crystal's Ni (1.1 Å from the plane). Sites here are named by their atoms in the clean cell. So a guest or vacancy in such an atom's place is really on the other sublattice, and its binding includes that antisite's removal, while the other element in its place restores the crystal's order."}, "in_the_perfect_crystal": [{"form": "in place of Ni", "r²SCAN": {"site_without_the_guest": {"neighbours": "6 Si at a mean 2.34 Å and 4 Ni at a mean 2.67 Å", "Voronoi_volume_A3": 11.5}, "guest_off_that_site_A": 0.72, "guest_to_neighbours_A": {"Ni": [2.16], "Si": [2.28, 2.28, 2.74]}, "guest_Voronoi_volume_A3": 15.2, "largest_move_of_the_host_A": 0.91, "guest_Bader_charge_e": -0.89}}], "at_the_interface": [{"form": "in place of Ni, 0.6 Å from the plane (the roomiest site)", "such_places_per_nm2": 0.7, "r²SCAN": {"site_without_the_guest": {"neighbours": "4 Si at a mean 2.39 Å, 3 Ni at a mean 2.58 Å and 3 Ta at a mean 2.85 Å", "Voronoi_volume_A3": 13.2}, "guest_off_that_site_A": 0.78, "guest_to_neighbours_A": {"Ta": [2.36, 2.37, 2.48], "Ni": [2.5, 3.06], "Si": [2.78, 2.84, 2.94, 3.07, 3.23, 3.29], "N": [3.08]}, "guest_Voronoi_volume_A3": 15.1, "largest_move_of_the_host_A": 0.44, "guest_Bader_charge_e": -0.79, "segregation_energy_eV": -3.18}}, {"form": "in place of Ni, 0.5 Å from the plane", "such_places_per_nm2": 0.7, "r²SCAN": {"site_without_the_guest": {"neighbours": "5 Si at a mean 2.42 Å, 3 Ni at a mean 2.63 Å and 3 Ta at a mean 2.95 Å", "Voronoi_volume_A3": 12.7}, "guest_off_that_site_A": 1.18, "guest_to_neighbours_A": {"Ta": [2.35, 2.35, 2.42], "Si": [2.81, 2.92, 3.12, 3.23, 3.25, 3.39], "Ni": [2.89, 3.02, 3.05, 3.24, 3.42], "N": [3.06]}, "guest_Voronoi_volume_A3": 15.9, "largest_move_of_the_host_A": 1.24, "guest_Bader_charge_e": -0.77, "segregation_energy_eV": -3.14}}, {"form": "in place of Ni, 0.6 Å from the plane (the tightest site)", "such_places_per_nm2": 0.7, "r²SCAN": {"site_without_the_guest": {"neighbours": "3 Si at a mean 2.22 Å, 4 Ni at a mean 2.52 Å and 3 Ta at a mean 2.66 Å", "Voronoi_volume_A3": 11.2}, "guest_off_that_site_A": 1.37, "guest_to_neighbours_A": {"Ta": [2.44, 2.45, 2.46], "Si": [2.76, 2.85, 2.86, 3.2, 3.21], "Ni": [3.02, 3.21, 3.25, 3.29, 3.48]}, "guest_Voronoi_volume_A3": 16.8, "largest_move_of_the_host_A": 1.77, "guest_Bader_charge_e": -0.83, "segregation_energy_eV": -2.89}}, {"form": "in place of Ni, 0.5 Å from the plane", "such_places_per_nm2": 0.7, "r²SCAN": {"site_without_the_guest": {"neighbours": "5 Si at a mean 2.38 Å, 2 Ni at a mean 2.68 Å and 3 Ta at a mean 2.80 Å", "Voronoi_volume_A3": 12.8}, "guest_off_that_site_A": 0.7, "guest_to_neighbours_A": {"Ta": [2.36, 2.41, 2.42], "Si": [2.68, 2.73, 2.88, 3.05, 3.26, 3.34], "Ni": [2.73, 3.29, 3.35], "N": [3.07]}, "guest_Voronoi_volume_A3": 15.5, "largest_move_of_the_host_A": 0.63, "guest_Bader_charge_e": -0.81, "segregation_energy_eV": -2.74}}, {"form": "in place of Ni, 0.6 Å from the plane", "such_places_per_nm2": 0.7, "r²SCAN": {"site_without_the_guest": {"neighbours": "3 Si at a mean 2.31 Å, 3 Ni at a mean 2.52 Å and 3 Ta at a mean 2.80 Å", "Voronoi_volume_A3": 12.6}, "guest_off_that_site_A": 0.8, "guest_to_neighbours_A": {"Ta": [2.39, 2.4, 2.66], "Ni": [2.43, 2.77, 2.93], "Si": [2.49, 2.87], "N": [3.22]}, "guest_Voronoi_volume_A3": 15.1, "largest_move_of_the_host_A": 0.86, "guest_Bader_charge_e": -0.79, "segregation_energy_eV": -2.56}}, {"form": "in place of Ni, 0.5 Å from the plane", "such_places_per_nm2": 0.7, "r²SCAN": {"site_without_the_guest": {"neighbours": "4 Si at a mean 2.35 Å, 3 Ni at a mean 2.57 Å and 3 Ta at a mean 2.85 Å", "Voronoi_volume_A3": 12.5}, "guest_off_that_site_A": 1.05, "guest_to_neighbours_A": {"Ta": [2.37, 2.41, 2.42], "Si": [2.54, 2.79, 3.13], "Ni": [2.86, 2.92, 3.15, 3.57], "N": [3.09]}, "guest_Voronoi_volume_A3": 15.7, "largest_move_of_the_host_A": 1.02, "guest_Bader_charge_e": -0.8, "segregation_energy_eV": -2.39}}], "lowest_form": {"segregation_energy_eV": {"r²SCAN": -3.18, "PBEsol": -3.16, "RPBE": -2.89}, "agreement": "The methods agree on the sign. In r²SCAN, PBEsol and RPBE the interface binds the guest. They span 0.29 eV, or 9% of the largest."}, "cohesion": {"method": "The cell is parted between its two materials by 13 Å of vacuum, with a dipole correction, and relaxed. The change in the work of separation is the guest's energy on the faces less that in its lowest form at the interface (Rice and Wang's measure), so a positive one strengthens it and a negative one embrittles it. This is ideal brittle parting, with no plasticity, and it matters only as far as the guest gathers there. r²SCAN relaxed 6 forms on the faces, all but one from the potential. The two materials stay joined at the cell's second interface.", "lab_check": "This sort missed its lab check, of the sign of a guest's effect on adhesion. With the guest in the lowest form that counted on either face, r²SCAN (in some cases r²SCAN+rVV10) had the right sign in 12 of 13 cases where it lowers a measured adhesion, and in 6 of 11 where it raises one (3 of 11 before we found values on oxides' faces unsound, and stopped counting them). With the guest kept on the wire's face those were 9 of 13 and 9 of 11. Most of the measurements are loose, and a bare face can be far more reactive than a real one.", "doubts": ["Some of these results are doubtful; see the notes after them."], "with_the_guest_on_the_face_of_the_wire": {"form": "1.6 Å beyond the outermost plane of the face of NiSi, with one Ni site left empty 2.1 Å away", "r²SCAN": {"site_without_the_guest": {"neighbours": "3 Si at a mean 2.20 Å and 4 Ni at a mean 2.52 Å"}, "guest_off_that_site_A": 2.11, "guest_to_neighbours_A": {"Si": [2.09]}, "largest_move_of_the_host_A": 0.17, "guest_Bader_charge_e": -0.78, "change_in_work_function_eV": 0.1, "segregation_energy_eV": -7.13}, "change_in_work_of_separation_eV_per_guest": {"r²SCAN": -3.95, "PBEsol": -3.57, "RPBE": -3.76}, "at_this_coverage": {"r²SCAN": {"J_m2": -0.44, "percent_of_the_clean_work": -9.8}}, "agreement": "The methods agree on the sign. In r²SCAN, PBEsol and RPBE it lowers the work of this parting, which isn't the easiest. They span 0.38 eV, or 10% of the largest."}, "with_the_guest_on_the_face_of_the_other_material": {"form": "1.8 Å beyond the outermost plane of the face of TaN, with one Ni site left empty on the other face", "r²SCAN": {"site_without_the_guest": {"neighbours": "3 Si at a mean 2.20 Å and 4 Ni at a mean 2.52 Å"}, "guest_to_neighbours_A": {"Ta": [2.52, 2.53, 2.53], "N": [3.24]}, "largest_move_of_the_host_A": 0.2, "guest_Bader_charge_e": -0.7, "change_in_work_function_eV": -0.14, "segregation_energy_eV": -8.51}, "change_in_work_of_separation_eV_per_guest": {"r²SCAN": -5.33, "PBEsol": -5.02, "RPBE": -4.95}, "at_this_coverage": {"r²SCAN": {"J_m2": -0.6, "percent_of_the_clean_work": -13.2}}, "agreement": "The methods agree on the sign. In r²SCAN, PBEsol and RPBE it lowers the work of separation of the interface. They span 0.38 eV, or 7% of the largest."}, "notes_on_the_results": {"doubts": ["In r²SCAN, on the faces, the cell without the guest is magnetic, which may be an artefact.", "The clean NiSi parts more easily within itself, so this isn't where the joint would break, and its own atoms may also gain by staying on the other face."]}}, "structure": {"about": "The lowest form at the interface, relaxed in r²SCAN, in Å, from the guest outwards. The interface is normal to z.", "cell": [[5.11, 5.57, 0.0], [-15.33, 11.14, 0.0], [-0.8, 1.39, 23.283]], "atoms": "Cl 0.00 0.00 0.00; Ta -0.20 1.67 1.66; Ta -1.34 -1.05 1.65; Ta 1.74 -0.72 1.61; Ni -1.97 1.37 -0.70; Si 2.64 0.68 -0.55; Si 1.60 -2.29 -0.53; Si -1.54 -0.02 -2.51; Ni 0.10 -1.72 -2.53; Si -0.99 -2.84 -0.62; N 0.12 -0.05 3.08; Ni 1.48 2.73 -0.45; Si -3.12 -0.59 -0.59; Si 1.18 1.77 -2.51; Si -0.79 3.41 -0.43; Ta 2.79 1.91 1.70; Ta 0.64 -3.39 1.57; Ta -3.16 1.26 1.68; Ni -2.36 -2.12 -2.43; Ni 0.03 0.52 -4.07; N -0.95 -2.67 3.11; N 1.19 2.59 3.12; N -1.77 2.29 3.12; N -2.86 -0.35 3.14; Ni 2.59 -2.31 -2.53; Si 3.39 -0.08 -2.66; N 2.01 -2.38 3.06; N 3.10 0.25 3.10; Si 4.02 -1.76 -0.59; Ni 0.18 3.97 -2.38; Si 1.61 -1.09 -4.21; Ni -2.45 3.25 -2.31; Si 0.88 -3.91 -2.57; Ni -4.04 2.51 -0.30; Ta -4.26 -1.30 1.69; Ta -2.08 3.95 1.69; Ta -1.22 -1.02 4.53; Ta -0.15 1.62 4.54; Si -0.88 2.70 -3.97; Ta 1.74 -0.72 4.51; Ta 4.71 -0.43 1.63; Ni -2.59 1.21 -4.11; Ta 3.62 -3.06 1.62; Si -4.12 1.65 -2.35; Ni 4.92 0.51 -0.92; Ni 2.33 -4.47 -0.75; Ni 2.52 1.15 -4.31; Si -0.96 -2.88 -4.17; Ni -5.20 0.28 -0.65; Si -3.41 -1.00 -4.10; Ta 0.67 -3.36 4.51; Ta 2.82 1.91 4.54; Ta -3.11 1.33 4.56; Si -3.41 4.62 -0.47; Ni 5.08 -1.59 -2.57; N -0.71 4.95 3.16; N 0.14 -0.04 5.96; Si -1.63 -0.11 -5.74; N 0.96 -5.02 3.10; N -4.73 2.03 3.14; Ni 0.01 -1.65 -5.87; Si -1.65 5.43 -2.29; Si 0.89 1.76 -5.83; N 5.01 -2.08 3.07; Ta -4.19 -1.31 4.56; Si 4.61 -4.36 -0.45; Ta -6.06 1.05 1.70; Ta -2.03 3.97 4.57; Ta 2.58 -5.64 1.68; Ta -5.03 3.78 1.68; Ni -5.17 0.46 -3.98; Ta 4.71 -0.42 4.52; Ta 3.64 -3.05 4.51; Si 4.10 -2.88 -4.23; Ni 2.43 -4.43 -4.22; Si 6.48 -1.08 -0.58; N -0.93 -2.67 5.97; Ni 5.02 0.47 -4.29; N -2.82 -0.33 6.00; N 1.22 2.60 5.98; N -1.75 2.31 6.00; N -3.65 4.67 3.16; N 2.02 -2.38 5.95; N 3.10 0.26 5.96; Si -6.21 2.58 -0.49; Ni -2.54 -2.29 -5.84; Ni -5.16 3.92 -2.19; Ni 2.54 -2.32 -5.95; Si 3.40 -0.14 -5.97; N 3.94 -4.71 3.12; Ni 0.02 3.97 -5.67; Si -3.55 4.51 -3.88; Ni -2.56 3.28 -5.60; Si 3.37 -5.66 -2.51; Si 0.88 -3.84 -5.94; Si -4.28 1.78 -5.64; Si 5.75 -3.79 -2.48; Ta 6.67 -2.74 1.57; Ni -0.14 0.49 -7.47; Ni 3.70 -6.59 -0.40; Ta -1.20 -1.01 7.42; Ta -0.12 1.63 7.41; Ta -3.87 6.30 1.71; Ta 1.75 -0.72 7.41; Ta -6.06 1.04 4.58; Si -6.09 2.66 -3.85; Ta -4.98 3.68 4.58; Ta 2.57 -5.69 4.54; N -0.67 4.95 6.01; Si -0.98 2.70 -7.30; N 0.95 -5.01 5.96; Si 1.55 -1.06 -7.64; Ni -2.67 1.19 -7.31; N -4.71 2.02 6.02; Ta 5.55 -5.37 1.70; Ni -7.83 1.16 -0.65; Si 6.69 -1.06 -4.15; Ni 5.09 -1.65 -5.90; Si -1.70 5.45 -5.58; Ni -5.16 6.13 -0.51; N 4.99 -2.08 5.96; Ni 2.41 1.13 -7.62; Si -1.01 -2.94 -7.54; Ta 0.68 -3.35 7.40; Ta 2.83 1.92 7.41; Ta -3.09 1.33 7.45; Ni 7.50 -2.33 -2.34; Ni 4.92 -5.10 -4.16; Si -3.53 -0.96 -7.38; Ni 6.91 -4.56 -0.58; Ni -7.00 4.60 -0.32; N -3.63 4.66 6.03; N -7.64 1.72 3.17; Ta 6.61 -2.75 4.52; N -6.60 4.39 3.14; Ni -5.16 3.92 -5.56; N 3.91 -4.71 5.97; Ta -4.16 -1.31 7.45; Ta -2.01 3.97 7.45; Ta -3.90 6.33 4.59; N 7.98 -1.78 3.10; Ni -7.79 3.25 -2.28; N 6.90 -4.40 3.12; Ta -7.92 3.37 1.69; Si -4.36 7.28 -2.26; Ta 3.63 -3.05 7.39; Ni -7.79 1.14 -3.90; Ta 4.71 -0.42 7.41; N 0.19 -0.02 8.82; Si 3.39 -5.70 -5.88; Ni -5.27 5.99 -3.94; Ta 5.53 -5.39 4.55; Ni -5.25 0.50 -7.29; Ni 5.01 0.45 -7.59; Si 5.93 -3.83 -5.79; Si -6.91 5.50 -2.34; Ni 2.49 -4.43 -7.61; Si 6.07 -6.83 -0.47; Si 4.18 -2.93 -7.60; Ni 4.94 -7.33 -2.41; Si -3.53 4.55 -7.22; N -0.93 -2.67 8.84; N -1.71 2.28 8.83; N -2.79 -0.34 8.87; N 1.26 2.62 8.84; Si -1.80 -0.04 -9.15; Ta -6.86 6.10 1.69; Si 8.73 -3.28 -0.59; Ni -0.17 -1.67 -9.19; Si 0.68 1.84 -9.14; N 2.02 -2.38 8.82; N 3.09 0.27 8.83; N -5.48 7.02 3.16; Ni 7.45 -4.43 -4.01; Ta -6.05 1.04 7.47; N 5.84 -7.05 3.16; Ta -4.97 3.68 7.48; Ta 2.56 -5.69 7.43; Ta -7.93 3.40 4.58; Ni -2.72 -2.23 -9.13; Ni -2.59 3.32 -8.86; Ni -0.08 4.08 -8.94; Ni 7.62 -2.33 -5.77; Si -6.15 2.68 -7.23; N -7.66 1.73 6.03; N -6.58 4.37 6.02; Si 3.43 -0.15 -9.33; Ni 2.59 -2.30 -9.34; Ni -7.72 3.24 -5.53; Si 0.88 -3.81 -9.26; Si -4.29 1.77 -8.93; N 7.95 -1.78 5.98; Ta 9.67 -2.45 1.69; Si 6.56 -6.64 -3.93; N 6.88 -4.41 5.99; Si -4.30 7.30 -5.57; Si 6.72 -1.05 -7.52; N -0.64 4.93 8.88; Ta -6.85 6.04 4.57; N 0.97 -5.02 8.84; N -4.70 2.00 8.91; Ta 6.60 -2.75 7.42; N 4.97 -2.07 8.82; Ni 5.05 -5.12 -7.47; Ta -0.09 1.65 10.24; Si -6.87 5.41 -5.61; Ta -1.13 -1.00 10.28; Si 9.14 -2.95 -4.06; Ta 1.78 -0.76 10.32; Ni 5.05 -7.24 -5.72; Ta -3.90 6.32 7.48; Ni -7.81 1.16 -7.20; N -3.65 4.66 8.92; Ta 5.52 -5.39 7.42; Ni 5.17 -1.70 -9.23; Si -1.81 5.57 -8.98; N 3.89 -4.70 8.82; N -5.50 7.02 6.02; Ni -5.25 6.00 -7.23; Ta 0.68 -3.40 10.27; Ta 2.82 1.93 10.30; Ta -3.06 1.35 10.34; Ni -0.41 0.76 -10.83; Ta 9.56 -2.46 4.56; Ni -5.12 3.92 -8.83; Ni 2.10 1.09 -10.75; Si 1.25 -1.08 -10.90; Si -1.10 3.07 -10.61; Ni -2.83 1.38 -10.68; Ta -2.04 3.91 10.29; Ta -4.10 -1.27 10.39; Ta 3.62 -3.06 10.25; Si -1.31 -3.04 -10.80; Ta 4.65 -0.40 10.30; Ta -7.93 3.39 7.46; Si 3.55 -5.78 -9.17; Si -3.67 -0.84 -10.77; Ni 7.55 -4.47 -7.33; Ta -6.85 6.04 7.45; N -7.64 1.72 8.90; N -6.58 4.38 8.89; Si 6.26 -4.07 -9.28; Ni -5.39 0.69 -10.61; Si 6.71 -6.67 -7.28; Ni 2.62 -4.46 -10.78; N -9.53 4.08 6.00; Si -3.75 3.80 -10.73; Ni 5.08 0.51 -10.87; N 7.94 -1.77 8.88; N 6.88 -4.40 8.84; Ta -6.09 0.96 10.37; Si 4.36 -3.01 -10.87; Ta 2.56 -5.69 10.37; Ta -5.02 3.69 10.39; Si 9.22 -2.98 -7.36; Ni 7.74 -2.34 -9.12; Si -4.29 7.14 -8.96; Ni -7.69 3.21 -8.96; Ta 9.56 -2.46 7.46; Si -6.78 5.40 -8.90; Ta 6.54 -2.74 10.28; N -5.51 7.02 8.90; Ni 5.17 -7.32 -8.89; Si -6.17 2.95 -10.72; Ta 5.48 -5.33 10.24; Ta -3.97 6.37 10.38; Si 6.78 -1.05 -10.84; Ni 5.19 -5.39 -10.78; Ni -5.15 5.76 -10.66; Ni -7.90 1.21 -10.66; Ta -7.93 3.39 10.33; N -9.54 4.09 8.87; Ta -6.90 6.06 10.33; Si 8.69 -3.59 -10.79; Ta 9.56 -2.45 10.38; Ni 7.68 -5.75 -10.95; Si 6.26 -7.81 -10.82"}, "run_times": ["relaxations with the learned potential PET-MAD, which propose the guest's sites, 3 runs (96 to 277 atoms): 100 to 2,028 s each on 16 vCPUs (AMD EPYC, Intel Xeon).", "r²SCAN relaxation, 7 runs (96 atoms): 113 to 560 s each on 8 vCPUs (AMD EPYC, Intel Xeon).", "r²SCAN single point, with a search for lower electronic states, in the DFT code, 2 runs (96 atoms): 577 to 654 s each on 8 vCPUs (AMD EPYC).", "PBEsol stresses of the perfect crystal, for its lattice, in the DFT code (8 atoms): 54 s on 16 vCPUs (AMD EPYC).", "PBEsol single point, with a search for lower electronic states, in the DFT code, 2 runs (96 atoms): 263 to 303 s each on 8 vCPUs (AMD EPYC, Intel Xeon).", "RPBE stresses of the perfect crystal, for its lattice, in the DFT code (8 atoms): 49 s on 16 vCPUs (AMD EPYC).", "RPBE single point, with a search for lower electronic states, in the DFT code, 2 runs (96 atoms): 293 to 481 s each on 8 vCPUs (AMD EPYC, Intel Xeon).", "r²SCAN relaxation, 12 runs (277 atoms): 785 to 5,484 s each on 16 vCPUs (AMD EPYC, Intel Xeon).", "r²SCAN single point, with a search for lower electronic states, in the DFT code, 2 runs (277 atoms): 90 to 620 s each on one H200.", "r²SCAN relaxation, 8 runs (277 atoms): 29 to 44 s each on one H100.", "r²SCAN single point, with a search for lower electronic states, in the DFT code, 9 runs (277 atoms): 87 to 815 s each on one H100.", "PBEsol single point, with a search for lower electronic states, in the DFT code, 4 runs (277 atoms): 45 to 82 s each on one H100.", "PBEsol single point, with a search for lower electronic states, in the DFT code, 2 runs (277 atoms): 42 to 70 s each on one H200.", "RPBE single point, with a search for lower electronic states, in the DFT code, 4 runs (277 atoms): 54 to 97 s each on one H100.", "RPBE single point, with a search for lower electronic states, in the DFT code, 2 runs (277 atoms): 54 to 83 s each on one H200.", "r²SCAN relaxation (277 atoms): 28 s on one H200."]}